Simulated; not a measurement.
{"formula": "LiUSiO5", "space_group": "C2/c", "property": "relaxed structure and formation energy", "method": {"name": "r²SCAN+U (U = 1 eV on uranium)", "program": "dft", "known_error": "On oxides and halides of Ce and uranium in our tests, it missed measured formation enthalpies by 0.04 eV per atom on average."}, "notes": ["A learned potential took the relaxation's first steps, and DFT finished it. No distortion of lower symmetry was looked for, except any that an order of spins or orbitals brings, so the crystal may be unstable against one.", "The values with spin–orbit coupling rest on a further run, with no atom moved and the spins started along c. All the others leave it out.", "The hull is built from a list of measured and predicted phases of these elements, in the same method. Most of those were relaxed by a learned potential and then loosely by DFT, which in a few left the potential's cell as it was.", "The energies of the metals with a U, and of O₂, F₂ and Cl₂, each have a shift that is fitted to measured formation enthalpies.", "A label such as O1 counts that element's sites, in the structure's order.", "The formation energy is relative to bcc Li, uranium's fitted energy, diamond Si and O₂'s fitted energy.", "Our list of phases has no other structure of this formula, so none was compared.", "The moments on uranium are the spins alone, without the orbital moment, which opposes the spin and is usually as large or larger. The real moments on uranium, and their order, may be quite different, or they may vanish.", "Uranium has no stable isotope, so this crystal is radioactive.", "The formation energy isn't corrected for spin–orbit coupling.", "In our tests on UO₂, CeO₂ and CeF₃, the gap in r²SCAN+U was about 1 to 3 eV too narrow (against the measured gaps in Chen and Kaltsoyannis, J. Phys. Chem. C 126, 11426, 2022; Lukens et al., Chemical Science, 2023; and Itoh et al., Journal of Luminescence, 2009).", "With spin–orbit coupling a gap in r²SCAN+U is usually too narrow, so it needn't be nearer the real one than the gap without.", "r²SCAN+U can choose the wrong magnetic order, or give one to a crystal that really has none."], "caution": "Some of these results are doubtful; see the notes after them.", "values": {"formation_energy_eV_per_atom": -3.144, "energy_above_hull_meV_per_atom": 17, "band_gap_eV": 2.61, "gap_is_direct": true, "least_direct_gap_eV": 2.61, "density_g_per_cm3": 5.23, "volume_Å3_per_atom": 14.01, "magnetic_order": "antiferromagnetic", "kind_of_order_is_decided_in_this_method": true, "net_moment_μB_per_formula_unit": 0.0, "band_gap_with_spin_orbit_eV": 2.24, "dimensions_of_bonding": 3, "is_polar": false, "nearest_neighbours_Å": {"Si–O": 1.63, "Li–O": 1.92, "U–O": 2.12}, "neighbours": {"Li": "5 O (1 at 1.92, 2 at 1.98 and 2 at 2.71 Å) and 1 Si at 2.57 Å", "U": "6 O (2 at 2.12, 2 at 2.15 and 2 at 2.18 Å) [UO₆ octahedron, angles 86 to 94°]", "Si": "4 O at 1.63 Å [SiO₄ tetrahedron, angles 101 to 112°]", "O1": "1 Li at 1.92 Å and 2 U at 2.12 Å", "O2": "1 Si at 1.63 Å, 1 U at 2.15 Å and 1 Li at 2.71 Å", "O3": "1 Si at 1.63 Å, 1 Li at 1.98 Å and 1 U at 2.18 Å"}, "shortest_distances_of_other_pairs_Å": {"Li–U": 3.34, "U–Si": 3.58, "U–U": 3.96}, "lowest_mixture_of_other_formulas": [{"formula": "Li2Si2O5", "space_group": "Ccc2", "share_of_atoms": 0.562, "formation_energy_eV_per_atom": -2.916, "structure_is_from": "the Materials Project"}, {"formula": "U2O5", "space_group": "C2/c", "share_of_atoms": 0.438, "formation_energy_eV_per_atom": -3.477, "structure_is_by_analogy": true}], "energy_above_that_mixture_meV_per_atom": 17}, "structure": {"cell": {"a": 7.905, "b": 8.236, "c": 7.916, "beta": 119.57}, "sites": [["Li", "4e", 0, 0.3262, 0.25], ["U", "4a", 0, 0, 0], ["Si", "4e", 0, 0.6378, 0.25], ["O", "4e", 0, 0.0934, 0.25], ["O", "8f", 0.0102, 0.2483, 0.587], ["O", "8f", 0.1833, 0.4884, 0.8475]], "relaxed_in": "r²SCAN+U (U = 1 eV on uranium)", "before_relaxation": {"source": "a calculated one from the Alexandria database", "space_group": "C2/c", "cell": {"a": 7.945, "b": 8.327, "c": 7.965, "beta": 119.37}, "sites": [["Li", "4e", 0, 0.3261, 0.25], ["U", "4a", 0, 0, 0], ["Si", "4e", 0, 0.6398, 0.25], ["O", "4e", 0, 0.0915, 0.25], ["O", "8f", 0.0126, 0.246, 0.5878], ["O", "8f", 0.1841, 0.4858, 0.849]]}}, "notes_on_the_results": {"notes": ["Through its 5 O, Li shares edges with 2 U and 1 Si, and corners with 2 U and 2 Si. Through its 6 O, U shares edges with 2 Li, and corners with 2 Li, 2 U (U–O–U 138°) and 4 Si. Through its 4 O, Si shares an edge with 1 Li, and corners with 2 Li and 4 U.", "Occupations of the f shells' natural orbitals, out of 1 for each spin, with U = 1 eV on uranium: U, majority 1.00, 0.24, 0.21, 0.19, 0.09, 0.07 × 2 and minority 0.18, 0.16, 0.15, 0.09, 0.07, 0.06, 0.00. These 5f orbitals are found without spin–orbit coupling, which would mix them, so the real states are combinations of them.", "The electrons with a U may settle in several states, and this is the lowest that a search found in this cell.", "The band gap is direct, at Γ. The valence bands are as high at the zone-boundary point k = (0, 0, 0.5), to within 0.01 eV. Here k is in the reciprocal axes of the conventional cell."]}, "run_times": {"relaxation_and_ground_state": ["The learned potential PET-OMat, first guess at the structure, which DFT may not use (16 atoms): 8 s on 4 vCPUs (AMD EPYC).", "r²SCAN+U single point, 8 runs (16 atoms): from 21 s (45 k-points, light settings) to 43 s (45 k-points, spin-polarised) on 4 vCPUs (Intel Xeon), summing to 4.3 min.", "r²SCAN+U single point, 9 runs (spin-polarised): from 14 s (16 atoms, 45 k-points, light settings) to 56 s (16 atoms, 175 k-points) on 16 vCPUs (Intel Xeon), summing to 4.0 min.", "r²SCAN+U search for the lowest filling of the orbitals, 2 runs (16 atoms, 18 k-points, spin-polarised, light settings): 25 to 87 s each on 4 vCPUs (Intel Xeon).", "r²SCAN+U relaxation (16 atoms, 45 k-points, spin-polarised, 7 steps): 69 s on 16 vCPUs (Intel Xeon).", "r²SCAN+U single point with band energies, 3 runs (16 atoms, spin-polarised): from 9 s (32 k-points, bands at 17 k-points) to 1.7 min (175 k-points, bands at 186 k-points) on 16 vCPUs, summing to 3.3 min.", "r²SCAN+U+SOC single point with band energies, 2 runs (16 atoms, 32 k-points): 2.0 min (bands at 17 k-points) and 6.0 min (with a search for the band edges over many further k-points) on 16 vCPUs (Intel Xeon).", "Together these used 4.8 vCPU-hours."]}}